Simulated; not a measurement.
{"formula": "La3Pd2ZnIn3", "space_group": "P-62m", "property": "surface energy and work function", "of": {"face": "(0 0 0 1)", "terminations": ["La3Zn, with Pd2In3 at 2.10 Å beneath it as cut", "Pd2In3, with La3Zn at 2.11 Å beneath it as cut"]}, "method": {"name": "r²SCAN on a slab", "program": "dft", "known_error": "In our r²SCAN tests, work functions were 0.2 eV too low on average and up to 0.7 (37 faces of 16 crystals), and five elements' mean surface energies within 21% of measurement; compounds' are untested."}, "notes": ["The surface stress is rough: in our test on one face of a metal, it went from 0.8 to 1.9 N/m with the mesh and the thickness.", "The cut breaks 17.3 La–In (3.36 to 3.52 Å), 11.5 La–Pd (3.14 Å) and 5.8 Zn–In (2.83 Å) bonds per nm², for the two new faces together.", "The slab's two sides differ, so its energy and stress are their means, and any pair of numbers is in the order of the terminations.", "The slab is bare and stoichiometric. A learned potential (PET-OMat) chose its cut and starting positions, from which r²SCAN relaxed it, with its middle held. A reconstruction may have been missed, and no other thickness was tried."], "structure": {"cell": {"a": 7.754, "c": 4.208}, "sites": [["La", "3f", 0.4183, 0, 0], ["Pd", "2d", "1/3", "2/3", 0.5], ["Zn", "1a", 0, 0, 0], ["In", "3g", 0.7562, 0, 0.5]], "relaxed_in": "r²SCAN", "starting_structure": "a guess, made by putting other elements into another crystal's structure, and relaxing or resizing it with learned potentials", "slab": {"atoms": 27, "thickness_A": 12.6, "surface_cell": {"a": 7.75, "b": 7.75, "gamma": 120.0}}}, "values": {"mean_surface_energy_J_per_m2": 1.18, "work_function_eV": [3.01, 4.22], "mean_tensile_surface_stress_averaged_over_directions_N_per_m": 0.8, "outer_atoms_move_out_from_slab_middle_A": [{"La": -0.17, "Zn": 0.12}, {"Pd": -0.23, "In": 0.06}]}, "ground_state": {"method": "r²SCAN", "program": "dft", "energy_above_hull_meV_per_atom": 4, "magnetic_order": "none"}, "run_times": {"this_property": ["The learned potential PET-OMat, first guess at the structure, which DFT may not use (9 atoms): 11 s on 4 vCPUs (AMD EPYC).", "The learned potential PET-OMat, screening and relaxations of candidate slabs, 3 runs (at most 112 atoms): from 22 s (1 face) to 2.4 min (10 faces) on 16 vCPUs (Intel Xeon), summing to 3.4 min.", "r²SCAN relaxation in a fixed cell, 5 runs (cell with vacuum): from 34 s (27 atoms, 25 k-points, 4 steps) to 8.2 min (72 atoms, 15 k-points, 6 steps) on 16 vCPUs (Intel Xeon), summing to 14 min.", "r²SCAN single point, 7 runs: from 31 s (27 atoms, 49 k-points, cell with vacuum) to 4.0 min (18 atoms, 644 k-points) on 16 vCPUs, summing to 15 min.", "r²SCAN single point, 3 runs (9 atoms): from 40 s (784 k-points) to 3.1 min (1,127 k-points) on 4 vCPUs (Intel Xeon), summing to 6.1 min.", "Together these used 9.1 vCPU-hours.", "These runs were for 5 cuts of its faces together."]}}